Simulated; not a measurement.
{"formula": "Ca3Y3ScSe8", "space_group": "R-3m", "property": "orbital make-up of the electronic states", "method": {"name": "r²SCAN+rVV10, with Löwdin's projections of the states", "program": "our DFT code", "known_error": "In our tests on 61 crystals, our DFT code and VASP agreed within 0.05 eV on a centre and 1 point on a share nine times in ten, but another choice of orbitals often changes a share by 10 to 60% of itself, and typically moves a centre by 0.1 eV, or by 0.3 for an early metal's d and 0.7 for a metal's p."}, "notes": ["Our DFT code projects the states on free atoms' orbitals, made orthogonal by Löwdin's method, and our own script averages over energy, so counts and shares are approximate.", "A shell's centre is the mean energy of the middle 80% of its filled states, over all its element's atoms, and its marks are the means around their 10% and 90% points. Its count includes its share of the bonds, so a formally empty shell has one too.", "Energies are from the Fermi level, and states are counted down to −17 eV. A shell may have gaps between its marks, so its centre is a mean and needn't be a level. Weight in a distant band can pull a mark far out, and the centre too.", "Densities of states are of both spins, and are converged to about 5%, except beside narrow peaks and in dips. Those at the Fermi level are averaged over about 0.1 eV, so beside a steep edge they take in its tail.", "The rest of the states lies in shells that aren't named, such as most elements' outer s, or in no orbital, as between the atoms. Most metals' empty p shells aren't projected on, so their neighbours' counts and shares take in part of that weight.", "The empty d shell of Ca is projected on for the shares, and not for the counts.", "The d shells of Ca, Y and Sc are wide enough to take in part of the neighbours' states, so their weight in the filled states and at the Fermi level can be too high.", "These states are calculated without spin–orbit coupling, which would split Se 4p."], "structure": {"cell": {"a": 8.091, "c": 20.277}, "sites": [["Ca", "9d", 0.5, 0, 0.5], ["Y", "9e", 0.5, 0, 0], ["Sc", "3a", 0, 0, 0], ["Se", "6c", 0, 0, 0.2512], ["Se", "18h", 0.1619, 0.8381, 0.0788]], "relaxed_in": "r²SCAN+rVV10", "starting_structure": "a calculated one from the Alexandria database"}, "values": {"filled_shells": {"Y 4d": {"electrons_per_atom": 2.0, "centre_eV": null, "lower_mark_eV": null, "upper_mark_eV": -0.3}, "Sc 3d": {"electrons_per_atom": 1.7, "centre_eV": null, "lower_mark_eV": null, "upper_mark_eV": -0.6}, "Se 4p": {"electrons_per_atom": 4.9, "centre_eV": -4.38, "lower_mark_eV": -5.6, "upper_mark_eV": -3.3}}, "states_at_the_fermi_level_per_eV_per_atom": 0.27, "mean_states_per_eV_per_atom_in_ranges_from_the_fermi_level": {"−1.5 to 0 eV": 0.089, "−0.3 to 0 eV": 0.24, "0 to 0.3 eV": 0.38, "0 to 1.5 eV": 0.5}, "shares_at_the_fermi_level_percent": {"Y 4d": 52, "Ca 3d": 17, "Sc 3d": 16, "Se 4p": 9, "the rest": 6}, "states_at_the_fermi_level_per_eV_per_atom_of_its_element": {"Ca 3d": 0.23, "Y 4d": 0.71, "Sc 3d": 0.67, "Se 4p": 0.044}}, "ground_state": {"method": "r²SCAN+rVV10", "program": "our DFT code", "energy_above_hull_meV_per_atom": 21, "magnetic_order": "none"}, "notes_on_the_results": {"notes": ["Part of Y 4d lies far down, among the s bands, which pull its lower mark down to −12.0 eV, and can pull its centre too, which comes out at −4.54 eV, so neither is given as a value.", "Part of Sc 3d lies far down, among the s bands, which pull its lower mark down to −9.1 eV, and can pull its centre too, which comes out at −3.82 eV, so neither is given as a value.", "Within 1.5 eV of the Fermi level the density of states, per eV and atom and averaged over about 0.1 eV, is highest (0.76) at +0.80 eV. It stays above half of that from +0.12 to +1.28 eV. Unaveraged, it is under 0.002, as in a gap or a very light band, from about −2.48 to −0.88 eV.", "The remaining notes are on the crystal's structure and ground state.", "The ground state's Fermi level lies about 0.9 eV above a gap of about 1.6 eV, with 2 electrons between them for every 15 atoms."]}, "run_times": {"this_property": ["Our DFT code, r²SCAN+rVV10 single point with density of states, 2 runs (15 atoms, 6×6×6 k-mesh, 10×10×10 k-mesh for the density of states): 46 to 61 s each on 16 vCPUs (AMD EPYC).", "Of these, the runs added for the analysis of the shells (methods run: r²SCAN+rVV10) used 12 vCPU-minutes.", "Of these, the runs added for the analysis of the Fermi level (methods run: r²SCAN+rVV10) used 16 vCPU-minutes.", "A calculation may also rest on runs that weren't added for it."]}}